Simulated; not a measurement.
{"title": "B₂H₆(g) → BH₃* + BH₃(g), at the two atoms of one dimer (bare Si and bare Si) on otherwise H-covered Si(001)-2×1, with one Ga atom in the nearest like top site that isn't bonded to the site", "sort": "dissociative adsorption", "process": "epitaxy on Si from the vapour, or its doping, pretreatment or contamination", "equation": "B₂H₆(g) → BH₃* + BH₃(g)", "surface": "H-covered Si(001)-2×1, with one Ga atom in the nearest like top site that isn't bonded to the site: rows of dimers, eight to a cell. Each dangling bond bears H, except on Ga and at the reacting site. The site is the two atoms of one dimer (Si and Si), which are bare. What it costs to uncover a site isn't counted. In the equation, * marks a group on the surface.", "molecules": ["diborane"], "series": [{"series": "dissociative adsorption, as a guest atom changes (reaction: B₂H₆(g) → BH₃* + BH₃(g); crystal: Si; face: (001)-2×1; cover of the other sites: H; at the two atoms of one dimer (bare Si and bare Si))", "what_changes": "a guest atom", "here": "with one Ga atom in the nearest like top site that isn't bonded to the site"}, {"series": "dissociative adsorption, as the reaction changes (crystal: Si; face: (001)-2×1; cover of the other sites: H; a guest atom: with one Ga atom in the nearest like top site that isn't bonded to the site; at the two atoms of one dimer (bare Si and bare Si))", "what_changes": "the reaction", "here": "B₂H₆(g) → BH₃* + BH₃(g)"}], "method": {"slab": "The slab has 7 atomic layers, and was built at the bulk's r²SCAN+rVV10 lattice constants. Its lowest two layers are held, as is the underside's ending of H. The top's reconstruction and cover were chosen, and weren't tested against others. For this record DFT relaxed all but the 64 held atoms of the slab's 157 (GaSi₁₁₁H₄₅), in a periodic cell of 15.37 by 15.37 Å at 90° (2.36 nm²) that is 25 Å high.", "dft": "Plane-wave PAW DFT in our DFT code, with a cutoff of 510 eV (around which the plane waves fade out), the single k-point (0.25, 0.25), Gaussian smearing of 0.02 eV and a dipole correction. Each gas is one molecule in a box, at the same cutoff. Structures were converged on r²SCAN+rVV10's own forces, to 0.03 eV/Å unless a doubt says otherwise, by our optimiser, in which a learned potential only chooses the next point. Each energy is then a single point with a search for lower electronic states, magnetic ones included. The values in HSE06-D3(BJ), rev-vdW-DF2 and RPBE are such single points on r²SCAN+rVV10's structures, and not those methods' own minima or saddles. RPBE has no dispersion term, so can put a state that dispersion binds, as it does a large adsorbed molecule, far too high.", "search": "Paths were searched with the potential PET-MAD (PET-MAD-S 1.6, learned from r²SCAN without spin), with D3(BJ) added. From 2 choices of reacting atoms it relaxed 366 poses with the bonds half made, tried to climb from 59 of them to saddles, and drove the bonds from 30 other starts, and found 16 paths, repeats included. 5 of the lowest paths were then tried in DFT. A path, or another reaction altogether, may exist.", "zero_point_terms": "They are harmonic, from the vibrations of 12 atoms at and around the reacting bonds, with all the others held. Each is for r²SCAN+rVV10's own states, and needn't suit a method whose value is between others.", "warnings": "The optimiser's points go through the program's interface for dynamics, which can warn of a trajectory's energy whenever the search jumps to an unrelated structure. A real change of electronic state at a given structure shows against its single point, and is then listed as a doubt."}, "known_errors": ["This sort of step missed our check against measurements. Against 3 measured activation energies of hydrides' and HCl's sticking on Si(001) and Ge(001), with zero-point terms added and the lowest of our mechanisms for each, r²SCAN+rVV10 was off by 0.33 eV on average (98% of their mean size), and too low in each. On the same structures the error was 0.26 eV (77%) in HSE06-D3(BJ), 0.21 eV (62%) in rev-vdW-DF2, 0.19 eV (57%) in RPBE. An apparent activation energy of sticking is only a rough measure of the saddle's energy from the gas.", "In 94 random steps of this kind, a second search with two to four times the tries found a path more than 0.1 eV lower, or one with no barrier, in 6, where barriers averaged 1.0 eV. Six slower ones hadn't ended, and neither search can find a mechanism that wasn't among its routes.", "On our structures, mostly of non-metals, VASP's single points repeated 133 of r²SCAN+rVV10's barriers to 0.008 eV on average (1% of their mean size), and 159 reaction energies to 0.012 eV (1%). A finer k-mesh moved such values by under 0.01 eV on average (under 1%), and by 0.17 eV at most.", "Energies are electronic ones, extrapolated to no smearing, with no zero-point, thermal or entropy terms and no spin–orbit coupling. They hold for this slab and coverage, and the slab's size wasn't varied for this case."], "reacting_bonds": {"where_the_product's_search_began": "one BH₃ stays on a surface Si atom", "bonds_to_form": ["B158–Si11"], "bonds_to_break": ["B158–B159", "B158–H160", "B159–H161"]}, "outcome": "No path for this step was found, so the barrier is unknown. One search ended thus: “The search hadn't ended after 540 DFT calculations.” The product is the lowest that a separate search with the potential found, relaxed by DFT.", "values": [{"quantity": "barrier", "definition": "No path was found.", "eV": null}, {"quantity": "adsorption energy", "definition": "The energy of the adsorbed complex less that of the reactants apart. It's negative where the gas binds, before it reacts. Only places near the reacting sites were searched.", "eV": {"r²SCAN+rVV10": -0.38, "HSE06-D3(BJ)": -0.47, "rev-vdW-DF2": -0.35, "RPBE": 0.12}, "agreement": "The slab's 3 methods with dispersion agree on the sign, and span 0.12 eV, or 32% of r²SCAN+rVV10's value. RPBE, without dispersion, has the opposite sign to r²SCAN+rVV10.", "zero_point_term_to_add_eV": {"r²SCAN+rVV10": 0.03}}, {"quantity": "reaction energy", "definition": "The energy of the products apart less that of the reactants apart. It's negative where the step releases energy.", "eV": {"r²SCAN+rVV10": -0.1, "HSE06-D3(BJ)": -0.06, "rev-vdW-DF2": 0.03, "RPBE": 0.23}, "agreement": "The slab's 3 methods with dispersion lie on both sides of zero, and span 0.13 eV. RPBE, without dispersion, has the opposite sign to r²SCAN+rVV10.", "zero_point_term_to_add_eV": {"r²SCAN+rVV10": -0.18}}], "notes": ["The search met a form of the surface 0.06 eV below the one that it began from, and energies count from the lower. A state that doesn't share that form may be too high by about as much.", "HSE06-D3(BJ)'s values are less sure, since the program warned of the surface before the step and the adsorbed complex (dispersion reference change)."], "states": {"about": "All of these are r²SCAN+rVV10's, unless a key names another method. An atom's number is its place in the cell, and a bonded neighbour is any atom within about 1.3 times the sum of the covalent radii, which at a saddle can be a mere contact. Energies count from the surface before the step, with any arriving gas far away. Stiff vibrations are the harmonic ones above 1300 cm⁻¹, of the atoms around the reacting bonds alone. Bader's charges are left out where their basins were doubtful, and on a slab with covalent bonds between like atoms, where their signs can mislead. Löwdin's are on another scale, and are too positive by the electrons that their orbitals miss, as their mean shows. A slab's gap and edges are those of the whole thin slab at its k-points, surface states and underside included, so they aren't the material's own. Those points omit Γ, so they can overstate even the slab's gap, and serve only to compare states. Where a molecule has no bound empty level, its LUMO is a state of its box. The dipole is the whole cell's, and is positive where its positive end is on top.", "in_order": [{"state": "the surface before the step", "is": "a minimum", "bonded_neighbours_Å": {"Si11": "Si23 2.30, Si12 2.31, Si27 2.31"}, "loewdin_charges_e": {"Si11": 0.23, "mean of all atoms": 0.04}, "gap_eV": {"r²SCAN+rVV10": 1.17, "HSE06-D3(BJ)": 1.56}, "band_edges_from_the_vacuum_eV": {"r²SCAN+rVV10": {"highest_filled": -5.08, "lowest_empty": -3.91}, "HSE06-D3(BJ)": {"highest_filled": -5.26, "lowest_empty": -3.7}}, "dipole_e_Å": 0.2}, {"state": "the arriving gas", "is": "a molecule of B₂H₆", "lengths_Å": {"B158–B159": 1.75, "B158–H160": 1.31, "B159–H161": 1.31}, "stiff_vibrations_per_cm": [1711, 1884, 2027, 2189, 2600, 2614, 2691, 2706], "bonded_neighbours_Å": {"B158": "H162 1.19, H163 1.19, H161 1.31, H160 1.31, B159 1.75", "B159": "H165 1.19, H164 1.19, H160 1.31, H161 1.31, B158 1.75", "H160": "B159 1.31, B158 1.31", "H161": "B158 1.31, B159 1.31"}, "loewdin_charges_e": {"B158": -0.15, "B159": -0.15, "H160": 0.21, "H161": 0.21, "mean of all atoms": 0.05}, "homo_lumo_gap_eV": {"r²SCAN+rVV10": 6.54, "HSE06-D3(BJ)": 7.48}}, {"state": "the adsorbed complex", "is": "a minimum off the path, the lowest that was found with the gas whole, which may lie at another site", "energy_eV": -0.38, "lengths_Å": {"B158–B159": 1.75, "B158–H160": 1.35, "B159–H161": 1.3, "H165–Ga7": 1.99, "B159–Ga7": 2.71}, "stiff_vibrations_per_cm": [1617, 1790, 2032, 2145, 2360, 2624, 2681, 2719], "bonded_neighbours_Å": {"Ga7": "H165 1.99, Si19 2.37, Si23 2.38, Si8 2.44", "B158": "H163 1.19, H162 1.19, H161 1.33, H160 1.35, B159 1.75", "B159": "H164 1.19, H165 1.22, H160 1.30, H161 1.30, B158 1.75", "H160": "B159 1.30, B158 1.35", "H161": "B159 1.30, B158 1.33", "H165": "B159 1.22, Ga7 1.99"}, "loewdin_charges_e": {"Ga7": 0.04, "B158": -0.16, "B159": -0.17, "H160": 0.23, "H161": 0.2, "H165": 0.07, "mean of all atoms": 0.04}, "gap_eV": {"r²SCAN+rVV10": 1.17, "HSE06-D3(BJ)": 1.56}, "dipole_e_Å": 0.35, "other_bonds_since_the_reactants": "Ga7–H165 formed"}, {"state": "the surface after the step", "is": "a minimum", "lengths_Å": {"B158–Si11": 2.26}, "stiff_vibrations_per_cm": [1330, 1705, 2521, 2609], "bonded_neighbours_Å": {"Si11": "H161 1.61, B158 2.26, Si23 2.31, Si27 2.32, Si12 2.35", "B158": "H162 1.20, H163 1.20, H161 1.42, Si12 2.04, Si11 2.26", "H161": "B158 1.42, Si11 1.61"}, "loewdin_charges_e": {"Si11": 0.32, "B158": -0.49, "H161": 0.09, "mean of all atoms": 0.04}, "gap_eV": {"r²SCAN+rVV10": 1.73, "HSE06-D3(BJ)": 2.18}, "band_edges_from_the_vacuum_eV": {"r²SCAN+rVV10": {"highest_filled": -5.34, "lowest_empty": -3.61}, "HSE06-D3(BJ)": {"highest_filled": -5.56, "lowest_empty": -3.39}}, "dipole_e_Å": 0.16, "other_bonds_since_the_reactants": "Si11–H161 and Si12–B158 formed"}, {"state": "the leaving gas", "is": "a molecule of BH₃", "stiff_vibrations_per_cm": [2563, 2692, 2692], "bonded_neighbours_Å": {"B159": "H164 1.19, H160 1.19, H165 1.19", "H160": "B159 1.19"}, "loewdin_charges_e": {"B159": 0.02, "H160": 0.06, "mean of all atoms": 0.05}, "homo_lumo_gap_eV": {"r²SCAN+rVV10": 6.27, "HSE06-D3(BJ)": 7.17}}]}, "structures": {"about": "Positions in Å of the reacting groups and the atoms that hold them, with the vacuum along +z. The slab is periodic in its plane, so two bonded atoms may be printed a cell apart. The minima and saddles are r²SCAN+rVV10's.", "the surface before the step": "Si11 8.78 7.73 14.51; Si12 10.98 7.69 15.21; Si23 7.73 5.80 13.79; Si27 7.79 9.68 13.76", "the surface after the step": "Si11 8.56 7.73 14.73; Si12 10.90 7.69 14.99; Si23 7.74 5.78 13.79; Si27 7.80 9.69 13.75; B158 9.74 7.72 16.67; H161 8.36 7.73 16.33; H162 9.75 8.76 17.25; H163 9.72 6.68 17.27"}, "run_times": ["relaxations with the learned potential PET-MAD and D3(BJ) (157 atoms): 35 s on 8 vCPUs (Intel Xeon).", "search for the step's paths with the learned potential PET-MAD and D3(BJ), 2 runs (165 atoms): 5,593 to 11,720 s each on 16 vCPUs (AMD EPYC).", "r²SCAN+rVV10 relaxation in our DFT code, with the learned potential PET-MAD choosing the steps, 14 runs (157 to 165 atoms): 80 to 552 s each on 16 vCPUs (AMD EPYC, Intel Xeon).", "r²SCAN+rVV10 single point in our DFT code, with a search for lower electronic states, 14 runs (157 to 165 atoms): 99 to 314 s each on 16 vCPUs (AMD EPYC, Intel Xeon, Intel Xeon 6975P-C).", "r²SCAN+rVV10 relaxation of a molecule in our DFT code, with the learned potential PET-MAD choosing the steps, 2 runs (4 to 8 atoms): 18 to 19 s each on 8 vCPUs (AMD EPYC).", "r²SCAN+rVV10 single point of a molecule in our DFT code, with a search for lower electronic states, 2 runs (4 to 8 atoms): 19 to 24 s each on 8 vCPUs (AMD EPYC).", "r²SCAN+rVV10 search for saddles and their ends in our DFT code, with the learned potential PET-MAD choosing the steps, 2 runs (165 atoms): 12,999 to 27,697 s each on 16 vCPUs (AMD EPYC, Intel Xeon).", "search for the lowest product with the learned potential PET-MAD and D3(BJ) (165 atoms): 413 s on 16 vCPUs (AMD EPYC).", "rev-vdW-DF2 single point of a molecule in our DFT code, with a search for lower electronic states, 2 runs (4 to 8 atoms): 9 to 17 s each on 8 vCPUs (AMD EPYC).", "RPBE single point of a molecule in our DFT code, with a search for lower electronic states, 2 runs (4 to 8 atoms): 6 to 10 s each on 8 vCPUs (AMD EPYC).", "HSE06-D3(BJ) single point of a molecule in our DFT code, with a search for lower electronic states, 2 runs (4 to 8 atoms): 13 to 17 s each on 8 vCPUs (AMD EPYC).", "rev-vdW-DF2 single point in our DFT code, with a search for lower electronic states, 4 runs (157 to 165 atoms): 66 to 210 s each on 16 vCPUs (AMD EPYC, Intel Xeon).", "RPBE single point in our DFT code, with a search for lower electronic states, 4 runs (157 to 165 atoms): 61 to 211 s each on 16 vCPUs (AMD EPYC, Intel Xeon).", "HSE06-D3(BJ) single point in our DFT code, with a search for lower electronic states (157 atoms): 25 s on one H100.", "HSE06-D3(BJ) single point in our DFT code, with a search for lower electronic states, 2 runs (161 to 165 atoms): 21 to 22 s each on one H200.", "r²SCAN+rVV10 force constants by finite differences in our DFT code, 4 runs (157 to 165 atoms): 229 to 1,210 s each on 16 vCPUs (AMD EPYC, Intel Xeon).", "r²SCAN+rVV10 force constants by finite differences in our DFT code, 2 runs (4 to 8 atoms): 64 to 83 s each on 8 vCPUs (AMD EPYC).", "HSE06-D3(BJ) single point in our DFT code, with a search for lower electronic states (165 atoms): 907 s on 16 vCPUs (Intel Xeon)."]}